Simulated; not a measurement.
{"title": "Se in place of Ge, by its depth in Ge(111)-2×2 with adatoms", "sort": "surface segregation", "process": "epitaxy on Ge from the vapour, or its doping, pretreatment or contamination", "equation": "Se (deep) + Ge (shallow) → Se (shallow) + Ge (deep)", "surface": "Ge(111)-2×2 with adatoms: one adatom over a second-layer atom (the T4 site) and one rest atom in each 2×2 unit, as a model of the clean face's larger reconstruction. It is clean.", "series": [{"series": "surface segregation, as the dopant changes (crystal: Ge; face: (111)-2×2 with adatoms; cover: none)", "what_changes": "the dopant", "here": "Se"}, {"series": "surface segregation, as the crystal changes (dopant: Se; face: (111)-2×2 with adatoms; cover: none)", "what_changes": "the crystal", "here": "Ge"}, {"series": "surface segregation, as the face changes (dopant: Se; crystal: Ge; cover: none)", "what_changes": "the face", "here": "(111)-2×2 with adatoms"}], "method": {"slab": "The slab has 10 atomic layers, and was built at the bulk's r²SCAN+rVV10 lattice constants. Its lowest two layers are held, as is the underside's ending of H. The top's reconstruction and cover were chosen, and weren't tested against others. The dopant was relaxed from the lattice's sites, and from those with four neighbours in the lattice also with one bond stretched. No other form, such as an interstitial, was searched for. For this record DFT relaxed all but the 36 held atoms of the slab's 135 (Ge₁₂₂H₁₂Se), in a periodic cell of 13.86 by 13.86 Å at 60° (1.66 nm²) that is 30 Å high.", "dft": "Plane-wave PAW DFT in our DFT code, with a cutoff of 510 eV (around which the plane waves fade out), a 2×2 mesh of k-points shifted from Γ by 0.5 and 0.5 of a step, Gaussian smearing of 0.02 eV and a dipole correction. Structures were converged on r²SCAN+rVV10's own forces, to 0.03 eV/Å unless a doubt says otherwise, by our optimiser, in which a learned potential only chooses the next point. Each energy is then a single point with a search for lower electronic states, magnetic ones included. The values in HSE06-D3(BJ), rev-vdW-DF2 and RPBE are such single points on r²SCAN+rVV10's structures, and not those methods' own minima or saddles. RPBE has no dispersion term, so can put a state that dispersion binds, as it does a large adsorbed molecule, far too high.", "search": "Each slab was relaxed by DFT from the built lattice, with no search for rebuilt forms, so a lower form may exist."}, "known_errors": ["This sort of step missed our check against measurements. Against 6 measured segregation enthalpies on Si(001) and Ge(001), r²SCAN+rVV10 was off by 0.29 eV on average (53% of their mean size), and too low in 4. On the same structures the error was 0.30 eV (53%) in HSE06-D3(BJ), 0.26 eV (47%) in rev-vdW-DF2, 0.28 eV (51%) in RPBE. Of 9 differences over 0.3 eV between those cases, r²SCAN+rVV10 had the right sign in 8, and was off by 0.39 eV (72%) on average. The references are all one laboratory's, from growth that may not have reached equilibrium, and no compound was checked.", "On our structures, mostly of non-metals, VASP's single points repeated 133 of r²SCAN+rVV10's barriers to 0.008 eV on average (1% of their mean size), and 159 reaction energies to 0.012 eV (1%). A finer k-mesh moved such values by under 0.01 eV on average (under 1%), and by 0.17 eV at most.", "Segregation energies can depend more on the k-mesh than that average, where the dopant gives a carrier. A dopant can also give its carrier to the surface's own states, and its energy then needn't have levelled off by the deep reference's layer.", "Energies are electronic ones, extrapolated to no smearing, with no zero-point, thermal or entropy terms and no spin–orbit coupling. They hold for this slab and coverage, and the slab's size wasn't varied for this case."], "doubts": ["Some of these results are doubtful; see the notes after them."], "values": [{"quantity": "segregation energy to an adatom's place", "definition": "The neutral slab's energy with the Se atom there, less that with it in the sixth atomic layer, so it's negative where the shallower site is favoured. There is one Se atom to 166 Å² of the face, so neither state is the dilute bulk's. Where a layer has several such sites, the lowest counts.", "eV": {"r²SCAN+rVV10": -1.94, "HSE06-D3(BJ)": -2.06, "rev-vdW-DF2": -1.61, "RPBE": -1.68}, "agreement": "The slab's 3 methods with dispersion agree on the sign, and span 0.45 eV, or 23% of r²SCAN+rVV10's value. RPBE, without dispersion, has the same sign as r²SCAN+rVV10."}, {"quantity": "segregation energy to the top atomic layer (a site that bears an adatom)", "definition": "As for the value before, at this site.", "eV": {"r²SCAN+rVV10": -1.82, "HSE06-D3(BJ)": -1.97, "rev-vdW-DF2": -1.53, "RPBE": -1.58}, "agreement": "The slab's 3 methods with dispersion agree on the sign, and span 0.44 eV, or 24% of r²SCAN+rVV10's value. RPBE, without dispersion, has the same sign as r²SCAN+rVV10."}, {"quantity": "segregation energy to the top atomic layer (a threefold site)", "definition": "As for the value before, at this site.", "eV": {"r²SCAN+rVV10": -2.05, "HSE06-D3(BJ)": -2.14, "rev-vdW-DF2": -1.74, "RPBE": -1.86}, "agreement": "The slab's 3 methods with dispersion agree on the sign, and span 0.40 eV, or 20% of r²SCAN+rVV10's value. RPBE, without dispersion, has the same sign as r²SCAN+rVV10."}, {"quantity": "segregation energy to the second atomic layer", "definition": "As for the value before, at this site.", "eV": {"r²SCAN+rVV10": -1.48, "HSE06-D3(BJ)": -1.74, "rev-vdW-DF2": -1.37, "RPBE": -1.46}, "agreement": "The slab's 3 methods with dispersion agree on the sign, and span 0.37 eV, or 25% of r²SCAN+rVV10's value. RPBE, without dispersion, has the same sign as r²SCAN+rVV10."}, {"quantity": "segregation energy to the third atomic layer", "definition": "As for the value before, at this site.", "eV": {"r²SCAN+rVV10": -1.01, "HSE06-D3(BJ)": -1.16, "rev-vdW-DF2": -0.92, "RPBE": -0.95}, "agreement": "The slab's 3 methods with dispersion agree on the sign, and span 0.24 eV, or 24% of r²SCAN+rVV10's value. RPBE, without dispersion, has the same sign as r²SCAN+rVV10."}], "states": {"about": "All of these are r²SCAN+rVV10's, unless a key names another method. An atom's number is its place in the cell, and a bonded neighbour is any atom within about 1.3 times the sum of the covalent radii, which at a saddle can be a mere contact. Bader's charges are left out where their basins were doubtful, and on a slab with covalent bonds between like atoms, where their signs can mislead. Löwdin's are on another scale, and are too positive by the electrons that their orbitals miss, as their mean shows. Atoms' moments are Hirshfeld's. A slab's gap and edges are those of the whole thin slab at its k-points, surface states and underside included, so they aren't the material's own. Those points omit Γ, so they can overstate even the slab's gap, and serve only to compare states. The dipole is the whole cell's, and is positive where its positive end is on top.", "each": [{"state": "Se in an adatom's place", "formula": "Ge₁₂₂H₁₂Se", "forms_relaxed_by_dft": 1, "bonded_neighbours_Å": {"Se134": "Ge6 2.69, Ge2 2.70, Ge4 2.70"}, "loewdin_charges_e": {"Se134": -0.1, "mean of all atoms": 0.03}, "gap_eV": {"r²SCAN+rVV10": 0.56, "HSE06-D3(BJ)": 0.82}, "band_edges_from_the_vacuum_eV": {"r²SCAN+rVV10": {"highest_filled": -4.88, "lowest_empty": -4.32}, "HSE06-D3(BJ)": {"highest_filled": -4.96, "lowest_empty": -4.13}}, "dipole_e_Å": -0.31, "positions_Å": "Ge2 9.36 0.21 21.18; Ge4 12.46 2.00 21.18; Ge6 9.36 3.80 21.19; Se134 10.39 2.00 22.91"}, {"state": "Se in the top atomic layer (a site that bears an adatom)", "formula": "Ge₁₂₂H₁₂Se", "forms_relaxed_by_dft": 2, "bonded_neighbours_Å": {"Se6": "Ge17 2.56, Ge20 2.56, Ge16 2.56"}, "loewdin_charges_e": {"Se6": -0.04, "mean of all atoms": 0.03}, "gap_eV": {"r²SCAN+rVV10": 0.52, "HSE06-D3(BJ)": 0.78}, "band_edges_from_the_vacuum_eV": {"r²SCAN+rVV10": {"highest_filled": -4.77, "lowest_empty": -4.25}, "HSE06-D3(BJ)": {"highest_filled": -4.83, "lowest_empty": -4.06}}, "dipole_e_Å": -0.26, "positions_Å": "Se6 9.19 4.09 21.35; Ge16 10.38 2.03 20.40; Ge17 6.73 3.91 20.64; Ge20 10.57 6.12 20.64"}, {"state": "Se in the top atomic layer (a threefold site)", "formula": "Ge₁₂₂H₁₂Se", "forms_relaxed_by_dft": 1, "bonded_neighbours_Å": {"Se3": "Ge15 2.50, Ge14 2.51, Ge17 2.52"}, "loewdin_charges_e": {"Se3": -0.01, "mean of all atoms": 0.03}, "gap_eV": {"r²SCAN+rVV10": 0.25, "HSE06-D3(BJ)": 0.46}, "band_edges_from_the_vacuum_eV": {"r²SCAN+rVV10": {"highest_filled": -4.62, "lowest_empty": -4.36}, "HSE06-D3(BJ)": {"highest_filled": -4.65, "lowest_empty": -4.19}}, "dipole_e_Å": -0.28, "positions_Å": "Se3 5.78 2.00 21.57; Ge14 7.01 -0.01 20.70; Ge15 3.44 2.00 20.67; Ge17 7.01 4.01 20.70"}, {"state": "Se in the second atomic layer", "formula": "Ge₁₂₂H₁₂Se", "forms_relaxed_by_dft": 4, "bonded_neighbours_Å": {"Se16": "Ge28 2.41, Ge6 2.57, Ge2 2.57, Ge4 2.57"}, "loewdin_charges_e": {"Se16": 0.13, "mean of all atoms": 0.03}, "gap_eV": {"r²SCAN+rVV10": 0.58, "HSE06-D3(BJ)": 0.84}, "band_edges_from_the_vacuum_eV": {"r²SCAN+rVV10": {"highest_filled": -4.82, "lowest_empty": -4.25}, "HSE06-D3(BJ)": {"highest_filled": -4.9, "lowest_empty": -4.06}}, "dipole_e_Å": -0.27, "positions_Å": "Ge2 9.33 0.16 21.52; Ge4 12.52 2.00 21.52; Ge6 9.33 3.85 21.52; Se16 10.39 2.00 20.08; Ge28 10.39 2.00 17.67"}, {"state": "Se in the third atomic layer", "formula": "Ge₁₂₂H₁₂Se", "forms_relaxed_by_dft": 4, "bonded_neighbours_Å": {"Se28": "Ge38 2.53, Ge42 2.53, Ge40 2.53, Ge16 2.67"}, "loewdin_charges_e": {"Se28": 0.02, "mean of all atoms": 0.03}, "gap_eV": {"r²SCAN+rVV10": 0.56, "HSE06-D3(BJ)": 0.85}, "band_edges_from_the_vacuum_eV": {"r²SCAN+rVV10": {"highest_filled": -5.02, "lowest_empty": -4.46}, "HSE06-D3(BJ)": {"highest_filled": -5.1, "lowest_empty": -4.26}}, "dipole_e_Å": -0.51, "positions_Å": "Ge16 10.39 2.01 20.10; Se28 10.39 2.00 17.43; Ge38 11.66 -0.19 17.28; Ge40 7.87 2.00 17.28; Ge42 11.66 4.19 17.28"}, {"state": "Se in the sixth atomic layer", "formula": "Ge₁₂₂H₁₂Se", "forms_relaxed_by_dft": 4, "bonded_neighbours_Å": {"Se63": "Ge75 2.52, Ge53 2.57, Ge52 2.63, Ge49 2.64"}, "loewdin_charges_e": {"Se63": 0.05, "mean of all atoms": 0.03}, "moments_muB": {"cell": 0.0, "Ge134": -0.16, "Ge133": 0.15}, "gap_eV": {"r²SCAN+rVV10": 0.15, "HSE06-D3(BJ)": 0.27}, "band_edges_from_the_vacuum_eV": {"r²SCAN+rVV10": {"highest_filled": -4.61, "lowest_empty": -4.46}, "HSE06-D3(BJ)": {"highest_filled": -4.6, "lowest_empty": -4.33}}, "dipole_e_Å": -0.64, "positions_Å": "Ge49 4.56 -0.10 14.97; Ge52 8.20 2.00 14.97; Ge53 4.58 4.07 14.92; Se63 5.77 2.00 13.95; Ge75 5.77 2.01 11.43"}]}, "notes_on_the_results": {"doubts": ["As DFT relaxed the state “Se in the top atomic layer (a site that bears an adatom)”, Se6–Ge134 parted.", "The slab is bonded otherwise in the state “Se in the top atomic layer (a site that bears an adatom)” than in “Se in the sixth atomic layer” (Se6–Ge134 parted), so the energy between them includes that rebuilding.", "In the state “Se in an adatom's place”, Ge16–Se134 has opened to 3.02 Å, so the dopant doesn't have all of that site's bonds.", "In the state “Se in the second atomic layer”, Se16–Ge134 has opened to 3.12 Å, so the dopant doesn't have all of that site's bonds."]}, "run_times": ["r²SCAN+rVV10 relaxation in our DFT code, with the learned potential PET-MAD choosing the steps, 16 runs (135 atoms): 317 to 1,719 s each on 16 vCPUs (AMD EPYC, Intel Xeon).", "r²SCAN+rVV10 single point in our DFT code, with a search for lower electronic states, 16 runs (135 atoms): 541 to 2,809 s each on 16 vCPUs (AMD EPYC, Intel Xeon, Intel Xeon Platinum 8488C).", "r²SCAN+rVV10 relaxation in our DFT code, with the learned potential PET-MAD choosing the steps, 5 runs (135 atoms): 242 to 643 s each on 32 vCPUs (AMD EPYC).", "r²SCAN+rVV10 single point in our DFT code, with a search for lower electronic states, 5 runs (135 atoms): 1,015 to 3,335 s each on 32 vCPUs (AMD EPYC, Intel Xeon).", "rev-vdW-DF2 single point in our DFT code, with a search for lower electronic states, 5 runs (135 atoms): 355 to 1,120 s each on 16 vCPUs (AMD EPYC, Intel Xeon, Intel Xeon Platinum 8488C).", "RPBE single point in our DFT code, with a search for lower electronic states, 5 runs (135 atoms): 510 to 711 s each on 16 vCPUs (Intel Xeon, Intel Xeon 6975P-C).", "HSE06-D3(BJ) single point in our DFT code, with a search for lower electronic states, 6 runs (135 atoms): 49 to 54 s each on one H100.", "rev-vdW-DF2 single point in our DFT code, with a search for lower electronic states (135 atoms): 1,502 s on 32 vCPUs (Intel Xeon).", "RPBE single point in our DFT code, with a search for lower electronic states (135 atoms): 1,850 s on 32 vCPUs (Intel Xeon)."]}